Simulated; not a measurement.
{"formula": "Cs2MnFe(CN)6", "space_group": "Fm-3m", "property": "refractive index and optical absorption", "method": {"name": "r²SCAN by independent particles, moved to HSE06's gap, without excitons, local fields, phonons or spin–orbit coupling", "program": "dft"}, "notes": ["In a magnet one shift for all transitions is crude, and those within an ion's own shell, which colour many such crystals, are missing.", "The onsets share the error of HSE06's gap. In our tests on 44 magnetic insulators of 3d metals, HSE06 missed the measured gap, mostly an edge of absorption, by 0.7 eV on average, and was usually too wide.", "The remaining notes are on the crystal's structure and ground state.", "r²SCAN can choose the wrong magnetic order, or give one to a crystal that really has none."], "caution": "Some of these results are doubtful; see the notes after them.", "structure": {"cell": {"a": 10.488}, "sites": [["Cs", "8c", 0.25, 0.25, 0.25], ["Mn", "4a", 0, 0, 0], ["Fe", "4b", 0.5, 0.5, 0.5], ["C", "24e", 0.3211, 0, 0], ["N", "24e", 0.2096, 0, 0]], "relaxed_in": "r²SCAN", "starting_structure": "a calculated one from the Materials Project"}, "values": {"refractive_index_at_long_wavelengths": 1.76, "electronic_permittivity": 3.08, "refractive_index_at_589_nm": 1.79, "abbe_number": 34, "onset_of_direct_absorption_at_1_per_μm_eV": 5.27, "onset_above_band_gap_eV": 0.42, "onset_of_direct_absorption_at_10_per_μm_eV": 5.33, "direct_absorption_at_589_nm_per_μm": 0, "efficiency_of_an_ideal_solar_cell_0.5_μm_thick_by_direct_absorption_percent": 0.0}, "ground_state": {"method": "r²SCAN", "program": "dft", "energy_above_hull_meV_per_atom": 0, "magnetic_order": "ferromagnetic"}, "notes_on_the_results": {"notes": ["The shift to HSE06's gap, of 1.44 eV, is probably set by d or f levels. It would then be false for the other transitions, and this spectrum far from the real one.", "Every transition is moved up by 1.44 eV, which makes the least direct gap 5.27 eV, as in HSE06. The band gap in HSE06 is 4.85 eV, and without a phonon or the flip of a spin nothing is absorbed between the two.", "The transition across r²SCAN's least direct gap, at X, is forbidden or nearly so: its Kane energy 2|p|²/m is under 0.01 eV. The first transition at that point whose mean Kane energy is 1 eV or more lies 1.46 eV higher. But absorption is strong just above that gap, so the transition across the least direct gap doesn't describe the edge.", "Up to 12 eV, the mean ε₂, smoothed, has 5 peaks, of which the lowest in energy and the most prominent are 4.2 at 5.5 eV, 3.7 at 7.5 eV, 3.8 at 8.5 eV and 3.9 at 9.7 eV.", "If this gap lies between the filled and the empty d levels of Fe, HSE06 may overstate it, since in pyrite it sets such levels over 1 eV farther apart than GW does (Zhang and Jiang, 2021, Front. Chem. 9, 747972). The onsets would then be too high, and the index too low.", "The remaining notes are on the crystal's structure and ground state.", "The spins lie 7.4 Å or more apart and hardly couple, so they would be paramagnetic at all but the lowest temperatures.", "Without a U, the gap in r²SCAN of a compound with moments on an open d shell can be several times too narrow."], "on_the_method": {"known_error": "In our test on pyrite, in which so large a shift was set by d levels, this method put the edge of absorption over 1 eV too high."}}, "run_times": {"this_property": ["HSE06 single point with band energies (16 atoms, 3×3×3 k-mesh, bands at 3 k-points, spin-polarised): 30 s on 16 vCPUs (AMD EPYC).", "r²SCAN single point with independent-particle optics, 2 runs (16 atoms, 128 k-points, spin-polarised): 37 s (1 k-point for the optics, 42 empty bands) and 7.4 min (68 empty bands) on 4 vCPUs (AMD EPYC).", "Together these used 40 vCPU-minutes."]}}